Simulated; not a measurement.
{"formula": "Ho2S3", "space_group": "Pnma", "property": "electric field gradients and quadrupole couplings", "method": {"name": "r²SCAN", "program": "our DFT code", "known_error": "In our tests on 74 crystals, 83 quadrupole couplings of various elements lay typically 10% from the measured ones, and within 25% four times in five, though small ones can be far off."}, "notes": ["The gradients are for atoms at rest. Vzz is the tensor's principal value of largest size. A coupling is the size of eQVzz/h, for the isotope's tabulated quadrupole moment Q (Stone, IAEA, INDC(NDS)-0833, 2021). A site's number counts its element's sites in the structure's order.", "Any hyperfine field from the 4f moments of Ho is left out.", "The remaining notes are on the crystal's structure and ground state.", "A real form can lie above another if it is made at high pressure or temperature. DFT can also misrank two forms, as r²SCAN puts rutile above anatase, and hcp Co above bcc.", "Ho is calculated as trivalent, with its 4f electrons held in the core, so their moment and levels are left out. Its PAW file is pslibrary's, regenerated with an added f projector that was set by agreement with VASP."], "caution": "The crystal's structure or ground state is in some doubt; see the notes after the results.", "structure": {"cell": {"a": 10.563, "b": 3.839, "c": 10.436}, "sites": [["Ho", "4c", 0.0103, 0.25, 0.1867], ["Ho", "4c", 0.1918, 0.25, 0.5039], ["S", "4c", 0.119, 0.25, 0.9443], ["S", "4c", 0.273, 0.25, 0.1949], ["S", "4c", 0.4539, 0.25, 0.873]], "relaxed_in": "r²SCAN", "starting_structure": "a calculated one from the Materials Project"}, "values": {"sites": {"Ho1": {"Vzz_1e21_V_per_m2": null}, "Ho2": {"Vzz_1e21_V_per_m2": null}, "S1": {"Vzz_1e21_V_per_m2": -3.05, "asymmetry": 0.41, "Vzz_axis": "towards a neighbouring Ho", "isotope": "33S", "quadrupole_coupling_size_MHz": 5.12, "highest_NQR_line_MHz": 2.63}, "S2": {"Vzz_1e21_V_per_m2": 1.92, "asymmetry": 0.28, "Vzz_axis": "at 55° to its shortest bond (to Ho)", "isotope": "33S", "quadrupole_coupling_size_MHz": 3.23, "highest_NQR_line_MHz": 1.63}, "S3": {"Vzz_1e21_V_per_m2": -2.51, "asymmetry": 0.16, "Vzz_axis": "towards a neighbouring Ho", "isotope": "33S", "quadrupole_coupling_size_MHz": 4.21, "highest_NQR_line_MHz": 2.12}}}, "ground_state": {"method": "r²SCAN", "program": "our DFT code", "energy_above_hull_meV_per_atom": 14, "magnetic_order_without_4f_moments": "none"}, "notes_on_the_results": {"notes": ["In 10²¹ V/m², Vzz comes out as +6.27 (asymmetry 0.40) at Ho1 and −6.49 (asymmetry 0.04) at Ho2. That isn't given as a value, since the 4f electrons are frozen as a round shell, which leaves out their own gradient.", "By Löwdin's projections, S1's p orbital along the axis of Vzz holds 1.62 electrons, and the two across it 1.57 each on average; S2's p orbital along the axis of Vzz holds 1.57 electrons, and the two across it 1.60 each on average; S3's p orbital along the axis of Vzz holds 1.63 electrons, and the two across it 1.57 each on average. These counts move charge from anions to cations, so they compare only between sites with like neighbours, and to about 0.03 electron. In our tests an imbalance of under 0.2 electron followed the gradient poorly.", "The remaining notes are on the crystal's structure and ground state.", "The crystal lies 14 meV per atom above another structure of this formula, one built by analogy with a form of Tm₂S₃, in space group Ia-3.", "At its size, the gap in r²SCAN is typically 20 to 40% too narrow, by our tests, and can be under half the real one."]}, "run_times": {"this_property": ["Our DFT code, r²SCAN single point with electric field gradients (20 atoms, 90 k-points): 19 s on 4 vCPUs (AMD EPYC).", "Our DFT code, r²SCAN single point (20 atoms, 90 k-points): 32 s on 4 vCPUs (AMD EPYC).", "Together these used 3.4 vCPU-minutes."]}}